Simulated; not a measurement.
{"formula": "C14H18Ag2Br4N2", "space_group": "P2_1/c", "property": "effective masses", "method": {"name": "r²SCAN+rVV10 without spin–orbit coupling or phonons, as the bare bands' conductivity masses, averaged over each edge's carriers at 300 K", "program": "The DFT code and BoltzTraP2 26.3.1"}, "notes": ["A carrier's mass is the harmonic mean over directions.", "The distance to the next band is the least at one k-point, among the states within 0.1 eV of the edge.", "A density-of-states mass gives the effective density of states at 300 K, and can lie under the conductivity mass where a band isn't parabolic.", "Coordinates of k are in the reciprocal axes of the conventional cell.", "The remaining notes are on the crystal's structure and ground state.", "r²SCAN+rVV10 puts Cu's and Ag's filled d levels too high, so such a compound's gap is typically 0.6 to 1.1 eV too narrow, and can close."], "caution": "Some of these results are doubtful; see the notes after them.", "values": {"electron_mass_mₑ": 7.4, "electron_masses_by_direction_mₑ": {"along a": 3.7, "normal to the ab plane": 8.7, "along b": 44}, "electron_density_of_states_mass_mₑ": 7.8, "effective_density_of_conduction_states_at_300_K_per_cm3": 5.4e+20, "conduction_bottom_at": "zone-boundary point k = (0.5, 0, −0.5)", "distance_to_the_next_conduction_band_eV": 0.0, "hole_mass_mₑ": 17, "hole_masses_by_direction_mₑ": {"at 7° from c": 7.8, "at 7° from the normal to the bc plane": 38, "along b": 50}, "hole_density_of_states_mass_mₑ": 12, "effective_density_of_valence_states_at_300_K_per_cm3": 1.1e+21, "valence_top_at": "Γ", "distance_to_the_next_valence_band_eV": 0.0}, "structure": {"cell": {"a": 8.857, "b": 16.154, "c": 6.846, "beta": 98.35}, "sites": [["Ag", "4e", 0.2261, 0.2469, 0.0989], ["C", "4e", 0.0431, 0.5564, 0.746], ["C", "4e", 0.0747, 0.5162, 0.5562], ["C", "4e", 0.2264, 0.6654, 0.848], ["C", "4e", 0.2645, 0.5346, 0.997], ["C", "4e", 0.3552, 0.6957, 0.9627], ["C", "4e", 0.3923, 0.5626, 0.1179], ["C", "4e", 0.439, 0.644, 0.0999], ["N", "4e", 0.184, 0.5862, 0.8666], ["H", "4e", 0.0081, 0.0113, 0.665], ["H", "4e", 0.0339, 0.1092, 0.782], ["H", "4e", 0.125, 0.5616, 0.4659], ["H", "4e", 0.1556, 0.0348, 0.0897], ["H", "4e", 0.1522, 0.703, 0.7435], ["H", "4e", 0.2225, 0.0285, 0.5001], ["H", "4e", 0.389, 0.7595, 0.9473], ["H", "4e", 0.4525, 0.5205, 0.2251], ["H", "4e", 0.4603, 0.1673, 0.3071], ["Br", "4e", 0.039, 0.1677, 0.3214], ["Br", "4e", 0.3677, 0.1444, 0.8697]], "relaxed_in": "r²SCAN+rVV10", "starting_structure": "a measured one from the Crystallography Open Database"}, "ground_state": {"method": "r²SCAN+rVV10", "program": "dft", "energy_above_hull_meV_per_atom": 157, "magnetic_order": "none"}, "notes_on_the_results": {"notes": ["Two bands meet at the conduction bottom, to within 5 meV.", "The remaining notes are on the crystal's structure and ground state.", "Its volume ends 5% smaller than in the measured structure from which it began. The calculation leaves out thermal and zero-point expansion."], "on_the_method": {"known_error": "We have no test on bands as narrow as its electrons' and holes', whose masses depend strongly on the functional, and whose real carriers often hop as small polarons."}}, "run_times": {"this_property": ["r²SCAN+rVV10 single point with band energies, 6 runs (80 atoms, 12 k-points): from 14 s (bands at 2 k-points) to 2.3 min (bands at 320 k-points) on 16 vCPUs (AMD EPYC), summing to 6.2 min.", "BoltzTraP2, band interpolation and Boltzmann transport (80 atoms, 16 bands, 215 irreducible k-points): 5 s on 4 vCPUs (AMD EPYC).", "Together these used 99 vCPU-minutes."]}}